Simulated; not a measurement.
{"formula": "FeCu4Au5", "space_group": "P4/mmm", "property": "plasma frequency and Fermi velocity", "method": {"name": "r²SCAN", "program": "The DFT code and BoltzTraP2 26.3.1", "known_error": "In our tests on 28 metals, its plasma frequencies missed the measured ones by 13% in the median and were mostly too high, most of all in the magnets Fe and FeSn, at 1.7 and 2.6 times the measured."}, "notes": ["BoltzTraP2 interpolated the bands from 1380 irreducible k-points. The sums over the Fermi surface are at 300 K, without spin–orbit coupling. The plasma frequency is Drude's, unscreened. All electrons are taken to have one mean free path λ, which isn't calculated. Correlations that make electrons heavier are left out.", "These are the figures of the magnetic order that is given, and can change much with that order.", "The remaining notes are on the crystal's structure and ground state.", "r²SCAN puts the magnetic metals Cr, Fe and Co too low in energy beside many of their compounds, so one that has been made can seem unstable, most of all where that element is among its competing phases.", "r²SCAN can give a metal moments that are too large, or that the real one lacks, and can choose the wrong order."], "structure": {"cell": {"a": 2.833, "c": 18.24}, "sites": [["Fe", "1a", 0, 0, 0], ["Cu", "2g", 0, 0, 0.203], ["Cu", "2g", 0, 0, 0.4009], ["Au", "1d", 0.5, 0.5, 0.5], ["Au", "2h", 0.5, 0.5, 0.103], ["Au", "2h", 0.5, 0.5, 0.3018]], "relaxed_in": "r²SCAN", "starting_structure": "a calculated one from the Alexandria database"}, "values": {"plasma_frequency_eV": 6.11, "rms_fermi_velocity_1e5_m_per_s": 7.6, "resistivity_times_mean_free_path_1e-16_ohm_m2": 10.6, "lowest_plasma_frequency_eV": 4.55, "highest_plasma_frequency_eV": 6.76, "resistivity_times_mean_free_path_along_best_axis_1e-16_ohm_m2": 8.53, "resistivity_times_mean_free_path_along_worst_axis_1e-16_ohm_m2": 20.8}, "ground_state": {"method": "r²SCAN", "program": "dft", "energy_above_hull_meV_per_atom": 28, "magnetic_order": "antiferromagnetic"}, "notes_on_the_results": {"notes": ["The plasma frequency is 6.76 eV in the ab plane and 4.55 along c, with a root mean square of 6.11. On their own k-mesh, these sums have 0.36 states per eV and atom at the Fermi level.", "The resistivity times λ is 8.53 × 10⁻¹⁶ Ω m² in the ab plane and 20.8 along c, with a harmonic mean of 10.6."]}, "run_times": {"this_property": ["r²SCAN single point with band energies, 22 runs (20 atoms, 288 k-points, spin-polarised): from 38 s (bands at 45 k-points) to 1.8 min (bands at 160 k-points) on 16 vCPUs (AMD EPYC), summing to 29 min.", "BoltzTraP2, band interpolation and Boltzmann transport, 5 runs (20 atoms, 44 bands): from 10 s (45 irreducible k-points) to 82 s (1,380 irreducible k-points) on 4 vCPUs (AMD EPYC), summing to 3.6 min.", "Together these used 8.0 vCPU-hours."]}}